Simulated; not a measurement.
{"formula": "Bi", "space_group": "Cmce", "property": "phonon-limited electrical resistivity", "method": {"name": "An attempt at harmonic phonons and their coupling to the electrons by linear response in r²SCAN, without spin–orbit coupling", "program": "dft", "known_error": "In our tests, several metals that have been made had an imaginary phonon in PBEsol, and of the 48 that didn't, three had one in r²SCAN."}, "notes": ["The run wasn't on the structure given, but on the one to which it relaxes again in r²SCAN without dispersion forces."], "caution": "The crystal's structure or ground state is in some doubt; see the notes after the results.", "structure": {"cell": {"a": 11.598, "b": 6.644, "c": 6.58}, "sites": [["Bi", "8d", 0.1999, 0, 0], ["Bi", "8f", 0, 0.1873, 0.3422]], "relaxed_in": "r²SCAN+rVV10", "starting_structure": "a calculated one from the Materials Project"}, "values": {"resistivity_300K_microohm_cm": null}, "ground_state": {"method": "r²SCAN+rVV10", "program": "dft", "energy_above_hull_meV_per_atom": 123, "magnetic_order": "none"}, "notes_on_the_results": {"notes": ["No value is given. r²SCAN relaxes it to a rather different crystal.", "In r²SCAN it has an imaginary harmonic phonon, of 13.9i meV at Γ. The crystal may distort, or be held by its atoms' own motion, or the functional may be wrong. In that phonon, Bi has 100% of the atoms' mean square displacement. Of the mean square motion between Bi and its nearest neighbours (Bi), 33% is along the bonds and the rest across them.", "The remaining notes are on the crystal's structure and ground state.", "Started from a learned potential's guess instead, DFT relaxes the crystal into another form, with space group Fmmm and 33.08 Å³ per atom, which is 44 meV per atom lower.", "The crystal lies 123 meV per atom above another structure of this formula, a measured one (COD 9009658) in space group R-3m."]}, "run_times": {"this_property": ["r²SCAN single point (8 atoms, 36 k-points): 4 s on 4 vCPUs (AMD EPYC).", "r²SCAN relaxation, 4 runs (8 atoms): from 8 s (128 k-points, 4 steps) to 35 s (144 k-points, 15 steps) on 16 vCPUs (AMD EPYC), summing to 70 s.", "r²SCAN DFPT electron–phonon coupling with its ground state, Boltzmann resistivity and Eliashberg equations, stopped early after an imaginary phonon (8 atoms, 108 k-points, 4-point q-mesh): 2.9 min on 60 vCPUs (Intel Xeon).", "Together these used 3.2 vCPU-hours."]}}